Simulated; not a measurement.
{"kind": "the pinning of a ferroelectric domain wall by a point defect", "material": "Hf₀.₅Zr₀.₅O₂ (ordered, in planes that alternate along c)", "phase": "the polar orthorhombic phase (Pca2₁), with its long axis a, its polar and spacer layers of oxygen stacked along b, and its polar axis c. Its non-polar parent is taken as the cubic fluorite", "condition": "a bulk crystal strained across its polar axis, by +1% in both directions, with c relaxed, as in a film", "wall": "180° wall on (010), with the tetragonal pattern kept and the polar layers in register", "domains": "B is A under the operation (−a,b,−c) about a cation's site of the cubic fluorite. The tetragonal pattern is the oxygen columns' alternating shift along a.", "route": "As the wall moves, each oxygen stays within its own tetrahedron of cations.", "defect": "a vacancy of O, neutral", "site": "at (0.25, 0.75, 0.25) of the non-polar parent's cell. The oxygen's site has 3 cation neighbours in A and 3 in B", "method": "Plane-wave PAW DFT at 0 K, with no applied field and no zero-point energy, in our DFT code, whose builds are named with the runs below. The main method is r²SCAN+rVV10, on whose forces the structures were relaxed. The periodic cell has 216 sites and two walls, and is 46 Å long. Its vectors are held at the clean cell's, midway through a step. The defect repeats every 7.3 Å along the wall, one to 53 Å², and every energy is for that area. One wall was put at 4 places, 5.1 Å apart. At each, the defect began on its own site, wherever the switching had carried that, and its diffusion wasn't searched. Deep in a domain the defect lies 12.8 Å or more from either wall. Each time DFT relaxed it, the learned potential PET-MAD then relaxed 11 shaken copies, and DFT tried the lowest other forms that it found, and those from the wall's other places, if any. PET-MAD also relaxed up to 23 starts each time with one nearby oxygen moved by about 1 Å. DFT tried up to three low forms from those, and any like forms from the other places, short of a hop, which lowered none of the structures. Switching carries the defect along, and a wall that leaves it behind wasn't calculated. A wall's stated distance leaves out any slide or lean of under a fifth of a step. At its lowest place, the host's moves and any empty site count from a clean cell whose wall lies only about there, which can shift them by 0.1 Å or more. A climbing elastic band joins each place to the next. It began on the clean wall's path, and on another too where PET-MAD found a lower one from other orders of the moving rows. The values in r²SCAN, PBEsol, LDA and HSE06 are single points on the main method's structures, stretched to each one's own lattice, which tend to agree better than separate relaxations would. At this wall the LDA can favour the form halfway through a step, where it usually has no point. So its barriers, which count from a band's ends, can lie far under its highest climbs, as they did by 21 to 69% in three alloys that are rich in Zr. Our DFT code's energies are on a shifted 2×2×1 k-mesh, at a cutoff of 540 eV (510 in HSE06). Its search for lower electronic states was on for each of those points. They began as closed shells, and all of the main method's were also tested with spin.", "numerical_checks": "For 55 cases in AlN, GaN and ZnO, a cell of 1.5 or 2 times the area, with longer columns, changed 54 bindings by 0.012 eV on average (7% of their mean size, and 0.15 eV at most, though some under 0.04 eV rose by half or more), and one by 0.22 eV, or 46% (GaN's N vacancy with a charge of +3, which took another form in the wider cell). But the barrier through the defect, less the clean wall's, fell in 46 of the 47 that have one, on average by about 100% of its mean size, and in nine enough to change its sign. For three defects in PbTiO₃, at 2.25 times the area, those two changes were 27% and 87%. For six at HfO₂'s Pbca wall, at twice the area, they were 7% and 104%, and for a charged vacancy the second changed sign. At another of HfO₂'s (010) walls three bindings fell by 8 to 38%, most for a charged vacancy that had held the wall partway through a step. So barriers, and such bindings, hold only for the cell that is named. Other walls of fluorites, and the niobates, hadn't been compared so. In 16 cases VASP's bindings on the same structures differed by 4% on average. Three times as many shaken copies changed none of 15 defects in AlN, HfO₂ and PbTiO₃ by over 1 meV, but shakes can miss a lower form altogether. Only fluorites can have had such starts, and the method says if they did. ", "series": ["The 180° wall on (010), with the tetragonal pattern kept and the polar layers in register, moving so that each oxygen stays within its own tetrahedron of cations, in Hf₀.₅Zr₀.₅O₂ (ordered, in planes that alternate along c), a bulk crystal strained across its polar axis, by +1% in both directions, with c relaxed, as in a film, with a defect at (0.25, 0.75, 0.25) of the non-polar parent's cell, in a supercell of 216 sites, changing the defect", "The 180° wall on (010), with the tetragonal pattern kept and the polar layers in register, moving so that each oxygen stays within its own tetrahedron of cations, in Hf₀.₅Zr₀.₅O₂ (ordered, in planes that alternate along c), with a vacancy of O, neutral, at (0.25, 0.75, 0.25) of the non-polar parent's cell, changing the biaxial strain"], "lab_check": "No measured wall energy, barrier or binding energy was found for HfO₂ or ZrO₂, so these values are unchecked. Of the first twelve 180° walls calculated in Hf₀.₅Zr₀.₅O₂, the main method's lowest is the one that is locally Pbca, which is the one that has been imaged (PMC8814215). That is a weak test, since earlier calculations agree. A preprint's line scans find more La at two of HfO₂'s walls than in the domains (arXiv:2603.15041), and our mark, set beforehand, was that La paired with a vacancy binds by over 0.05 eV at more than half of the walls. It does so at four of the six that were calculated, one of them by only 0.07 eV, and the other two give no binding, since the vacancy hops. That too is weak, as it tests only a sign, and our rule for telling a hop was settled after those runs.", "frame": "The wall lies in the xy plane, with the domain A above it and B below, and a step moves it upwards, so that B grows. From the non-polar parent, A's cations are shifted against its anions towards +x, and B's towards −x, and at a 90° wall both towards +z as well. A row is a line of atoms along x.", "meanings": "The binding energy is how far the lowest of the wall's places lies below the defect deep in the domain that it prefers. It's about zero or negative for a defect that repels the wall. It's counted from the named site, and another may be far lower even in a domain. The highest climb is the largest rise from any place to a later one as the wall passes, where steps beyond those calculated are taken to have the clean barrier.", "binding_energy_eV": {"r²SCAN+rVV10": 0.071, "r²SCAN": 0.068, "PBEsol": 0.068, "LDA": 0.051, "HSE06": 0.094}, "energy_deep_in_B_less_that_deep_in_A_eV": {"r²SCAN+rVV10": -0.022, "r²SCAN": -0.02, "PBEsol": 0.014, "LDA": 0.009, "HSE06": -0.002}, "clean_wall's_barrier_eV": {"r²SCAN+rVV10": 0.187, "r²SCAN": 0.203, "PBEsol": 0.179, "LDA": 0.138, "HSE06": 0.206}, "barrier_of_the_step_through_the_defect_upwards_and_downwards_eV": {"r²SCAN+rVV10": [0.053, 0.064], "r²SCAN": [0.066, 0.065], "PBEsol": [0.091, 0.062], "LDA": [0.067, 0.058], "HSE06": [0.082, 0.058]}, "highest_climb_to_pass_the_defect_upwards_and_downwards_eV": {"r²SCAN+rVV10": [0.257, 0.28], "r²SCAN": [0.271, 0.291], "PBEsol": [0.261, 0.247], "LDA": [0.198, 0.189], "HSE06": [0.3, 0.302]}, "agreement": "The methods agree on the sign of the defect's binding energy to the wall, and span 46% of the largest value. The methods agree on the sign of the barrier of the step through the defect, as the mean of its two directions, less the clean wall's, and span 45% of the largest value. The methods agree on the sign of the highest climb to pass the defect, in the harder direction, less the clean wall's barrier, and span 37% of the largest value.", "as_the_wall_passes": {"states": ["defect deep in A", "wall 7.7 Å below the defect", "top of band 1", "wall 2.5 Å below the defect", "top of band 2", "wall 2.6 Å above the defect", "top of band 3", "wall 7.6 Å above the defect", "defect deep in B"], "energies_eV": {"r²SCAN+rVV10": [0.0, -0.003, 0.154, -0.082, -0.029, -0.093, 0.126, -0.027, -0.022], "r²SCAN": [0.0, -0.003, 0.165, -0.088, -0.021, -0.087, 0.14, -0.024, -0.02], "PBEsol": [0.0, 0.0, 0.158, -0.068, 0.023, -0.039, 0.164, 0.011, 0.014], "LDA": [0.0, 0.002, 0.131, -0.051, 0.016, -0.042, 0.131, 0.007, 0.009], "HSE06": [0.0, -0.005, 0.165, -0.095, -0.013, -0.071, 0.162, -0.006, -0.002]}}, "in_r²SCAN+rVV10": {"clean_wall_energy_mJ_per_m2": 322, "single_domain": {"lattice_Å": {"a": 5.303, "b": 5.089, "c": 5.032}, "tensile_stress_GPa": {"a": 4.4, "b": 4.6, "c": 0.0}, "change_of_polarisation_as_the_wall_passes_by_Berry_phases_µC_per_cm2": 100.6}, "deep_in_A": {"a vacancy of O": {"distances_of_the_nearest_counter_ions_from_the_empty_site_Å": [2.05, 2.16, 2.17, 3.19]}, "furthest_move_of_a_host_atom": "O, by 0.07 Å"}, "deep_in_B": {"a vacancy of O": {"distances_of_the_nearest_counter_ions_from_the_empty_site_Å": [2.03, 2.14, 2.18, 3.26]}, "furthest_move_of_a_host_atom": "O, by 0.07 Å"}, "at_the_lowest_of_the_wall's_places": {"a vacancy of O": {"distances_of_the_nearest_counter_ions_from_the_empty_site_Å": [1.96, 2.07, 2.23, 3.08]}, "furthest_move_of_a_host_atom": "O, by 0.19 Å"}}, "from_the_last_filled_level_to_the_first_empty_one_on_the_k-mesh_deep_in_A_deep_in_B_and_at_the_lowest_place_eV": {"r²SCAN+rVV10": [1.56, 1.53, 1.63], "HSE06": [2.13, 2.14, 2.26], "with_the_walls_and_no_defect": {"r²SCAN+rVV10": 4.42, "HSE06": 5.54}}, "structure_in_r²SCAN+rVV10": {"about": "The atoms within 3.9 Å of the defect at the lowest of the wall's places, in Å from it.", "atoms": ["Zr 0.911 0.734 1.577", "Hf -1.689 0.581 -1.036", "Zr 0.807 -1.797 -1.035", "O -0.453 -0.742 -2.349", "O 2.373 -1.020 0.158", "O -0.021 2.583 0.531", "O 0.003 -2.613 0.586", "O -2.562 -1.063 0.071", "O -0.435 1.895 -2.103", "O 2.517 1.555 0.537", "O -2.521 1.553 0.528", "O -0.448 -0.843 2.897", "Hf -1.659 -1.999 1.647", "O 2.100 -0.467 -2.413", "O -0.439 1.731 2.828", "Hf 3.301 0.589 -1.059", "O 2.080 -0.441 2.880", "Zr 0.837 0.885 -3.450", "O 2.093 2.207 -2.094", "Zr 0.806 3.514 -1.048", "O -2.936 -0.454 -2.410"]}, "run_times": ["r²SCAN+rVV10 relaxation of the unit cell in our DFT code, with starts or steps proposed by the learned potential PET-MAD, and its Berry phases, 2 runs (12 atoms): 55 to 118 s each on 8 vCPUs (AMD EPYC).", "r²SCAN+rVV10 relaxations and elastic bands of a clean wall in our DFT code, with starts or steps proposed by the learned potential PET-MAD and a rough term for long-range fields (108 atoms): 3,189 s on 16 vCPUs (Intel Xeon).", "r²SCAN+rVV10 single points in our DFT code, with a search for lower electronic states, 3 runs (108 to 216 atoms): 496 to 9,090 s each on 16 vCPUs (AMD EPYC).", "r²SCAN+rVV10 relaxations and elastic bands of the clean wall in the defect's cell, in our DFT code, with starts or steps proposed by the learned potential PET-MAD (216 atoms): 3,332 s on 32 vCPUs (Intel Xeon).", "r²SCAN+rVV10 relaxations of the defect with the wall at one place, in our DFT code, with starts or steps proposed by the learned potential PET-MAD, 6 runs (215 atoms): 325 to 1,125 s each on 16 vCPUs (AMD EPYC, Intel Xeon).", "r²SCAN+rVV10 relaxations in our DFT code, where the defect's forms at the wall's places differed, from each other's: 10 s on 16 vCPUs (Intel Xeon).", "a search by the learned potential PET-MAD for forms of the defect with one anion moved far, and r²SCAN+rVV10 relaxations in our DFT code of any low ones, 6 runs (215 atoms): 315 to 2,055 s each on 16 vCPUs (AMD EPYC, Intel Xeon).", "r²SCAN+rVV10 elastic bands of one step of the wall, in our DFT code, with starts or steps proposed by the learned potential PET-MAD, 3 runs (215 atoms): 1,849 to 2,387 s each on 16 vCPUs (AMD EPYC).", "r²SCAN relaxation of the unit cell in our DFT code, with starts or steps proposed by the learned potential PET-MAD, and its Berry phases, 2 runs (12 atoms): 61 to 97 s each on 8 vCPUs (AMD EPYC).", "r²SCAN single points in our DFT code, with a search for lower electronic states, 2 runs (215 to 216 atoms): 2,253 to 2,855 s each on 16 vCPUs (AMD EPYC, Intel Xeon).", "PBEsol relaxation of the unit cell in our DFT code, with starts or steps proposed by the learned potential PET-MAD, and its Berry phases, 2 runs (12 atoms): 62 to 91 s each on 8 vCPUs (AMD EPYC).", "PBEsol single points in our DFT code, with a search for lower electronic states, 2 runs (215 to 216 atoms): 517 to 924 s each on 16 vCPUs (Intel Xeon).", "LDA relaxation of the unit cell in our DFT code, with starts or steps proposed by the learned potential PET-MAD, and its Berry phases, 2 runs (12 atoms): 55 to 94 s each on 8 vCPUs (AMD EPYC).", "LDA single points in our DFT code, with a search for lower electronic states, 2 runs (215 to 216 atoms): 250 to 1,973 s each on 16 vCPUs (AMD EPYC, Intel Xeon).", "HSE06 relaxation of the unit cell in our DFT code, with starts or steps proposed by the learned potential PET-MAD, 2 runs (12 atoms): 60 to 105 s each on 8 vCPUs (AMD EPYC).", "HSE06 single points in our DFT code, with a search for lower electronic states, 2 runs (215 to 216 atoms): 3,801 to 9,909 s each on 32 vCPUs (Intel Xeon)."]}